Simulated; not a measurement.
{"formula": "AgFe(SeO3)2", "space_group": "Pna2_1", "property": "effective masses", "method": {"name": "r²SCAN+U without spin–orbit coupling or phonons, as the bare bands' conductivity masses, averaged over each edge's carriers at 300 K", "program": "The DFT code and BoltzTraP2 26.3.1"}, "notes": ["A carrier's mass is the harmonic mean over directions.", "The distance to the next band is the least at one k-point, among the states within 0.1 eV of the edge.", "The moments are held in their order, which a real crystal may have lost at 300 K. Another order, even of nearly the same energy, can halve or double a heavy mass.", "Values are capped at 50 mₑ. A heavier mass is only rough, and the interpolation's noise can make it far too light.", "These masses can depend strongly on the U, and with the same U two codes differed by a quarter in one of our tests. Real carriers in such a crystal may hop as small polarons, which are left out.", "Coordinates of k are in the reciprocal axes of the conventional cell.", "The remaining notes are on the crystal's structure and ground state.", "In our tests on oxides, the gap in r²SCAN with a U missed measured ones by 0.5 eV on average, and was about as often too wide as too narrow.", "r²SCAN+U can choose the wrong magnetic order, or give one to a crystal that really has none."], "caution": "Some of these results are doubtful; see the notes after them.", "values": {"electron_mass_mₑ": 17, "electron_masses_by_direction_mₑ": {"along b": 7.3, "along c": 30, "along a": "over 50"}, "electron_density_of_states_mass_mₑ": 13, "effective_density_of_conduction_states_at_300_K_per_cm3": 1.1e+21, "conduction_bottom_at": "zone-boundary point k = (0, 0.5, 0)", "distance_to_the_next_conduction_band_of_its_spin_eV": 0.0, "hole_mass_mₑ": 3.9, "hole_masses_by_direction_mₑ": {"along b": 2.9, "along a": 4.2, "along c": 5.7}, "hole_density_of_states_mass_mₑ": 5.0, "effective_density_of_valence_states_at_300_K_per_cm3": 2.8e+20, "valence_top_at": "near k = (0.23, 0.5, 0.21)", "distance_to_the_next_valence_band_of_its_spin_eV": 0.0}, "structure": {"cell": {"a": 13.939, "b": 5.279, "c": 7.684}, "sites": [["Ag", "4a", 0.1202, 0.1247, 0], ["Fe", "4a", 0.1263, 0.7949, 0.4857], ["Se", "4a", 0.0276, 0.3071, 0.6689], ["Se", "4a", 0.2218, 0.2763, 0.3058], ["O", "4a", 0.0109, 0.5821, 0.5554], ["O", "4a", 0.037, 0.0953, 0.5004], ["O", "4a", 0.0869, 0.7585, 0.2314], ["O", "4a", 0.164, 0.8396, 0.7403], ["O", "4a", 0.2145, 0.4895, 0.4752], ["O", "4a", 0.2396, 1.0012, 0.4145]], "relaxed_in": "r²SCAN+U (U = 2.5 eV on Fe)", "starting_structure": "a measured one from the Crystallography Open Database"}, "ground_state": {"method": "r²SCAN+U", "program": "dft", "energy_above_hull_meV_per_atom": 0, "magnetic_order": "antiferromagnetic"}, "notes_on_the_results": {"notes": ["Electrons, whose edge lies at the zone-boundary point k = (0, 0.5, 0): 7.29 mₑ along b, 30.5 along c and 240 along a, with a harmonic mean of 17.2. Their density-of-states mass, with all bands and valleys, is 12.7 mₑ. At the edge's own wavevector, the next band of its spin lies 0.01 eV higher. Among the states within 0.1 eV of the edge, that vertical distance falls to zero.", "The valence band comes within 0.02 eV of its top at the zone-boundary point k = (0, 0.5, 0) too.", "A check of the slopes at some points suggests that the interpolation makes the holes about 8% too heavy."], "on_the_method": {"known_error": "We have no test on magnets or on bands as narrow as its electrons' and holes', whose masses depend strongly on the functional and the U, and whose real carriers often hop as small polarons."}}, "run_times": {"this_property": ["r²SCAN+U single point with band energies, 9 runs (40 atoms, 72 k-points, spin-polarised): from 76 s (bands at 1 k-point) to 7.4 min (bands at 265 k-points) on 16 vCPUs (AMD EPYC), summing to 39 min.", "BoltzTraP2, band interpolation and Boltzmann transport (40 atoms, 24 bands, 484 irreducible k-points): 21 s on 4 vCPUs (AMD EPYC).", "Together these used 10 vCPU-hours."]}}